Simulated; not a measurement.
{"formula": "C13H17NO", "space_group": "P2_1", "property": "band gap", "method": {"name": "HSE06, without phonons or spin–orbit coupling, but for the values that name the coupling", "program": "dft", "known_error": "In our tests on crystals of molecules or rare-gas atoms, HSE06's gap was 2 to 4.6 eV narrower than our G₀W₀'s and 3.8 narrower than one measured band gap, though 0.3 above one edge of absorption."}, "notes": ["Coordinates of k are in the reciprocal axes of the conventional cell."], "structure": {"cell": {"a": 5.144, "b": 6.468, "c": 15.927, "beta": 91.61}, "sites": [["C", "2a", 0.0012, 0, 0.284], ["C", "2a", 0.0598, 0.177, 0.3416], ["C", "2a", 0.0772, 1.0107, 0.6076], ["C", "2a", 0.117, 0.8405, 0.6593], ["C", "2a", 0.1381, 0.5165, 0.4473], ["C", "2a", 0.1622, 0.6311, 0.044], ["C", "2a", 0.1735, 0.7232, 0.1974], ["C", "2a", 0.192, 0.8057, 0.1079], ["C", "2a", 0.2784, 0.1852, 0.3953], ["C", "2a", 0.315, 0.3537, 0.4486], ["C", "2a", 0.3402, 0.3785, 0.1515], ["C", "2a", 0.3575, 0.4577, 0.0615], ["C", "2a", 0.374, 0.5546, 0.2146], ["H", "2a", -0.0213, 0.6597, 0.2056], ["H", "2a", 0.0351, 0.0675, 0.9532], ["H", "2a", 0.0432, 0.9242, 0.0972], ["H", "2a", 0.1661, 0.6474, 0.4892], ["H", "2a", 0.1823, 0.6912, 0.9802], ["H", "2a", 0.2139, 0.1383, 0.6101], ["H", "2a", 0.1494, 0.3059, 0.1594], ["H", "2a", 0.2848, 0.8313, 0.7015], ["H", "2a", 0.3261, 0.3311, 0.0168], ["H", "2a", 0.382, 0.8807, 0.102], ["H", "2a", 0.3896, 0.9405, 0.2701], ["H", "2a", 0.3548, 0.4991, 0.2789], ["H", "2a", 0.4194, 0.0605, 0.396], ["H", "2a", 0.4837, 0.3585, 0.4908], ["H", "2a", 0.4317, 0.1226, 0.7898], ["H", "2a", 0.4455, 0.0163, 0.9483], ["H", "2a", 0.4856, 0.2578, 0.164], ["O", "2a", 0.2266, 0.4606, 0.7384], ["N", "2a", 0.205, 0.8896, 0.2583]], "relaxed_in": "r²SCAN+rVV10", "starting_structure": "a measured one from the Crystallography Open Database"}, "values": {"band_gap_eV": 4.85, "gap_type": "indirect", "valence_top_at": "Γ", "conduction_bottom_at": "zone-boundary point k = (0.5, 0, 0)", "least_direct_gap_eV": 4.95, "least_direct_gap_at": "zone-boundary point k = (0.5, 0, 0)", "band_gap_with_spin_orbit_eV": 4.85}, "ground_state": {"method": "r²SCAN+rVV10", "program": "dft", "energy_above_hull_meV_per_atom": 100, "band_gap_eV": 3.93, "magnetic_order": "none"}, "notes_on_the_results": {"notes": ["Spin–orbit coupling doesn't change the gap in r²SCAN on this structure, and so is taken not to change HSE06's.", "The remaining notes are on the crystal's structure and ground state.", "Its volume ends 7% smaller than in the measured structure from which it began. The calculation leaves out thermal and zero-point expansion."]}, "run_times": {"this_property": ["HSE06 single point with band energies (64 atoms, 12 k-points, bands at 7 k-points): 40 s on 16 vCPUs (AMD EPYC).", "r²SCAN single point, 2 runs (64 atoms): 9 s (24 k-points) and 19 s (72 k-points) on 16 vCPUs (AMD EPYC).", "r²SCAN single point with band energies, 2 runs (64 atoms, 24 k-points): 16 s (bands at 25 k-points) and 26 s (bands at 57 k-points) on 16 vCPUs (AMD EPYC).", "r²SCAN+SOC single point with band energies (64 atoms, 24 k-points, with a search for the band edges over many further k-points): 1.7 min on 16 vCPUs (AMD EPYC).", "Together these used 57 vCPU-minutes.", "Of these, the runs added for a study of the band edges with spin–orbit coupling (methods run: r²SCAN, r²SCAN+SOC) used 46 vCPU-minutes.", "A calculation may also rest on runs that weren't added for it."]}}